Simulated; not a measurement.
{"fragment": "SiFN(CH3)2", "formula": "SiC2H6NF", "face": "PtSi(011)", "about": "Part of a network of reactions for the thermal atomic layer deposition of PtSi on itself. The slab was cut from the crystal at rev-vdW-DF2's lattice (a = 5.657, b = 3.626, c = 5.967 Å), and is 8.2 Å thick, with its lowest 50% of atoms held and Si outermost. In rev-vdW-DF2 it had the lowest surface energy of 37 endings of 9 low-index faces that aren't polar, each in its smallest cell, at chemical potentials midway between those of the film's equilibria with its two neighbouring solids. In rev-vdW-DF2's tests of this slab with Cl, CO and an adatom, a finer k-mesh than the energies' moved an energy of adsorption by up to 0.02 eV (1.4%), and more held layers by 0.11 eV (9.7%), where the percentages are of those energies' mean size.", "method": "Plane-wave PAW DFT. rev-vdW-DF2 made the structures and vibrations, from starts that learned potentials proposed, and r²SCAN+rVV10, optB88-vdW and RPBE are single points on those structures. optB88-vdW is close kin to rev-vdW-DF2, so their agreement shows little, and RPBE has no dispersion, so it binds large fragments too weakly. A star marks what is adsorbed. Each fragment is alone in its cell on a clean face, where a film that grows is crowded and rough. Energies are electronic, with no zero-point energy unless they say so. The slab is Pt48Si48, with its lowest 48 atoms held, in a cell of 1.58 nm² by 25 Å, with a dipole correction. Its k-mesh is 2×2 shifted for structures and 2×2 shifted for energies, which are extrapolated from a Gaussian smearing of 0.2 eV. Each energy had a search for lower electronic states. rev-vdW-DF2's also tested for a magnet, and the other methods have spin only where it found one. Free molecules and solids were relaxed in rev-vdW-DF2 too, in cells and meshes of their own, and each method has one cutoff for them and the slab. Atoms count as bonded within 1.22 times the sum of their covalent radii plus 0.1 Å, and hollows of different stacking aren't told apart. Wavenumbers are with the slab held still, so by the reduced mass the stretch of a bond to one of its atoms is too low, by up to about half where that atom is much the lighter.", "search": "The learned potential PET-MAD relaxed 112 starts, which were made by docking it at random sites. It then tried 96 changes to the lowest. Another learned potential relaxed 144 more starts. DFT relaxed 5 of the proposed structures.", "known_errors": ["Against 9 binding energies of H, O and small molecules on Ru, Rh and Ir, derived from measurements, the mean absolute error was 0.33 eV (29% of the mean size) in rev-vdW-DF2, 0.49 (43%) in r²SCAN+rVV10, 0.33 (29%) in optB88-vdW and 0.29 (25%) in RPBE. In rev-vdW-DF2, all of them were too strong. RPBE's error is mostly that of NH₃ and two alkanes, which it binds too weakly or not at all. In rev-vdW-DF2, 7 differences between them of over 0.2 eV (0.61 on average) were 25% off, and 100% had the right sign. So rev-vdW-DF2 missed our pass mark (0.2 eV and 25%, with differences under 50% off and 85% right in sign). Trends between faces are barely tested. No measured case had a halogen, a precursor or a large ligand, or was on Mo or a compound.", "A random 75 early fragments were searched again, about three times as hard and from another seed. In rev-vdW-DF2 that found a state over 0.1 eV lower (3% of a mean formation energy) in 6 of them, by at most 0.8 eV. The larger ones among them had had about 50 to 65 starts on PET-MAD, where later ones have 112."], "first_starts_that_became_something_else_on_PET-MAD": {"SiN(CH3)2* + F*": 4}, "formation_energy_eV": {"reaction": "2 CH4(g) + NH3(g) + SiH4(g) + HF(g) → SiFN(CH3)2* + 5 H2(g)", "rev-vdW-DF2": -1.08, "r²SCAN+rVV10": -1.07, "optB88-vdW": -1.11, "RPBE": 0.66, "range": "1.77 eV, 181% of their mean size (0.04 eV without RPBE)", "signs": "differ, but only by RPBE's"}, "in_rev-vdW-DF2": {"bonded": "N to 1 Si; Si to 2 Pt and 1 Si", "bonds_to_the_slab_Å": {"N5–Si(s)": [1.95], "Si10–Pt(s)": [2.35, 2.36], "Si10–Si(s)": [2.86]}, "own_bonds_Å": {"C1–N5": 1.5, "N5–C6": 1.49, "N5–Si10": 1.92, "Si10–F11": 1.62}, "bader_charge_e": 0.46, "bader_charges_e": {"C1": 0.26, "N5": -1.5, "C6": 0.26, "Si10": 2.06, "F11": -0.86}, "work_function_eV": {"clean": 5.07, "with_it": 4.45}, "d_band_centre_of_the_bonded_atoms_when_clean_eV": -3.4, "largest_move_of_a_slab_atom_Å": 0.34, "poses_and_their_eV_above_it_on_the_structures_mesh": [["N to 1 Si; Si to 2 Pt and 1 Si", 0.0], ["N to 1 Si; Si to 1 Pt and 2 Si", 0.05], ["N to 1 Si; Si to 1 Pt and 2 Si", 0.13], ["N to 1 Si; Si to 2 Pt", 0.17]], "structure_Å": "C1 0.00 0.00 2.52; H2 0.05 1.02 2.12; H3 -1.05 -0.25 2.73; H4 0.59 -0.06 3.45; N5 0.54 -0.98 1.52; C6 0.48 -2.35 2.13; H7 -0.56 -2.61 2.35; H8 1.06 -2.35 3.06; H9 0.90 -3.08 1.43; Si10 2.27 -0.46 0.89; F11 2.80 0.33 2.20; Si(s) -0.37 -0.74 -0.18; Pt(s) 1.57 0.58 -1.11; Pt(s) 3.64 -1.59 -0.64"}, "run_times": ["a search for a fragment's poses with the learned potential PET-MAD (107 atoms): 589 s on 16 vCPUs (AMD EPYC).", "relaxations with a learned potential, and not DFT (107 atoms): 22 s on one shared H100.", "rev-vdW-DF2 relaxation of a slab, 6 runs (96 to 107 atoms): 43 to 253 s each on 16 vCPUs (AMD EPYC, Intel Xeon).", "rev-vdW-DF2 single point on a slab, with a search for lower electronic states, 4 runs (96 to 107 atoms): 25 to 421 s each on 16 vCPUs (AMD EPYC).", "r²SCAN+rVV10 single point on a slab, with a search for lower electronic states, 2 runs (96 to 107 atoms): 137 to 855 s each on 16 vCPUs (AMD EPYC, Intel Xeon).", "optB88-vdW single point on a slab, with a search for lower electronic states, 2 runs (96 to 107 atoms): 42 to 47 s each on 16 vCPUs (AMD EPYC, Intel Xeon).", "RPBE single point on a slab, with a search for lower electronic states, 2 runs (96 to 107 atoms): 25 to 37 s each on 16 vCPUs (AMD EPYC).", "rev-vdW-DF2 force constants of an adsorbate by finite differences in the DFT code, 2 runs (107 atoms): 876 to 2,209 s each on 16 vCPUs (AMD EPYC, Intel Xeon)."]}